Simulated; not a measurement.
{"formula": "SrHf2S4", "space_group": "Cmcm", "property": "optical response and colour of a metal", "method": {"name": "r²SCAN", "program": "dft", "known_error": "In our tests on 21 metals, its reflectance near 633 nm missed the measured one by 4 percentage points in the median, but by 19 to 28 in copper, TiN and AuAl₂, and in an earlier test by 38 in VN."}, "notes": ["The spectrum is that of independent particles, without local fields or spin–orbit coupling. The free electrons' damping isn't calculated, but taken as 0.1 eV. The transitions between bands are smeared by 0.1 eV, and their lifetimes, which would smooth peaks and dips, are left out.", "A reflectance is a flat surface's at normal incidence, and the colour is that of its mirror reflection in daylight. They and ε are means over polarisations. The film is free-standing and has that mean ε, and the sunlight is AM1.5G. The sphere is far smaller than the wavelength, and a value for a range is a mean over photon energy. The dip is the lowest clear local minimum from 390 to 750 nm, and its place is only rough.", "The lowest plasmon is taken as the first energy at which ε₁ rises through zero with an ε₂ under 2, or under 5 if that zero is sharp. The strongest peak of energy loss can lie far higher. Over 8 eV ε₁ often grazes zero, so the plasmon can be many eV wide, and another zero could have counted. Its energy hasn't been tested against measurement."], "structure": {"cell": {"a": 3.807, "b": 12.164, "c": 12.792}, "sites": [["Sr", "4c", 0, 0.1184, 0.25], ["Hf", "8f", 0, 0.3788, 0.0605], ["S", "4a", 0, 0, 0], ["S", "4c", 0, 0.4348, 0.25], ["S", "8f", 0, 0.2648, 0.609]], "relaxed_in": "r²SCAN", "starting_structure": "a calculated one from the Alexandria database"}, "values": {"unscreened_plasma_energy_of_free_electrons_eV": 2.09, "least_unscreened_plasma_energy_over_polarisations_eV": 1.17, "polarisation_of_plasmon_and_onset": "along a", "lowest_plasmon_eV": 18.65, "interband_onset_eV": null, "reflectance_percent": {"450 nm": 23, "550 nm": 26, "633 nm": 23, "650 nm": 24}, "permittivity_at_633_nm": {"ε1": 5.0, "ε2": 4.1}, "dip_in_reflectance": {"wavelength_nm": 470, "reflectance_percent": 21}, "interband_ε2": {"0.5 eV": 28, "0.75 eV": 16, "1 eV": 6.0, "1.25 eV": 4.5, "1.5 eV": 3.4, "2 eV": 3.9, "3 eV": 3.2, "5 eV": 6.6}, "colour_CIELAB": {"L*": 57, "a*": -6, "b*": 4, "C*": 7}, "sunlight_absorbed_by_an_opaque_piece_percent": 65, "daylight_through_a_10_nm_film_percent": 59, "width_of_hyperbolic_range_eV": 0.71, "absorption_of_a_small_sphere_in_water_um2_per_um3": {"400 to 700 nm": 13, "700 to 1350 nm": 13}, "mean_interband_ε2_from_800_to_2500_nm": 9.6}, "ground_state": {"method": "r²SCAN", "program": "dft", "energy_above_hull_meV_per_atom": 79, "magnetic_order": "none"}, "notes_on_the_results": {"notes": ["The free electrons' plasma energy is 2.09 eV (2.7 along a, 1.2 along b and 2.1 along c). The plasmon is given for light polarised along a, where the crystal conducts best. That polarisation's ε₁ first rises through zero at 1.80 eV, but with an ε₂ of 2.9 that is too damped to count as a plasmon. With such a loss a zero counts only if its width is under a fifth of its energy, and this one's width is 0.61 eV. The lowest zero that is sharp, or has little loss, is the plasmon at 18.65 eV.", "Up to 8 eV, the mean ε₂ of the transitions between bands has local peaks of 6.7 at 2.4 eV, 6.7 at 3.7 eV and 7.8 at 5.5 eV. For light polarised along a, the ε₂ of the transitions between bands is already over 1 at 0.3 eV, the lowest energy that is looked at, so no onset is given. But it falls under 1 higher up. Counting only energies below 5 eV, it stays there longest from 2.64 eV, and that stretch ends at 2.87 eV. A clear window, in which it stays under 1 just above the plasmon, is looked for only where the plasmon lies under 5 eV.", "At 633 nm, by axis, ε is 1.0 + 3.1i along a, 7.3 + 6.8i along b and 6.6 + 2.4i along c. Depending on the polarisation, it reflects 19% along a, 30% along b and 21% along c, a contrast of 12 points by the unrounded values.", "Between 0.5 and 5 eV, a small sphere of it in water absorbs with its most prominent peak at 1.57 eV, where its cross-section for each volume is 20 μm² per μm³ and ε is −2.9 + 3.2i for the polarisation that absorbs most. By 5 eV that cross-section has risen further, to 28. The sphere's plasmon needs ε₁ near −3.5 and a small ε₂.", "From 0.84 eV to 1.55 eV the crystal is hyperbolic: ε₁ is negative for one polarisation and positive for another, and in both larger in size than ε₂. The loss matters least at 0.99 eV, where ε is −19 + 12i along a, 8.8 + 5.4i along b and −3.5 + 2.7i along c. Its lower end is set by the positive ε₁, and just beyond it ε is 5.6 + 5.6i along b. Its upper end is set by the negative ε₁, and just beyond it ε is −3.1 + 3.2i along a."]}, "run_times": {"this_property": ["r²SCAN single point with independent-particle optics (14 atoms, 192 k-points, 202 bands, k·p interpolation between the k-points): 2.5 min on 4 vCPUs (AMD EPYC)."]}}